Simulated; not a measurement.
{"material": "amorphous SiO₂/largely crystalline HfO₂ with an oxide layer of 50% Ba and 50% Bi", "family": "dipole layers between amorphous silica and largely crystalline hafnia", "design": {"dopant": "Ba", "codopant": "Bi", "share": 50}, "added_cations_1e14_per_cm2": {"Ba": 3.63, "Bi": 3.63}, "method": "Learned potentials made this structure. NEP89 quenched the two films, and PET-MAD relaxed them, and then, with every mass set to 25 u, melted the middle of the stack at 5000 K, held it at 3200 K for 4.5 ps, cooled it to 1400 K in 9 ps and then to 100 K, and relaxed it. r²SCAN at 500 eV (PAW, Γ point, dipole correction) then relaxed it for up to 12 steps, towards 0.12 eV/Å. Atoms tagged 0 stayed where the potentials put them, and those tagged 2 moved as one body. The undoped stacks' and crystalline oxides' values were calculated beforehand in the DFT code, with the same PAW files. A threshold shift is the vacuum step of a blank, which is the same stack with a layer of HfO₂, less this stack's.", "check_against_measurements": "This method missed its check: for six elements, differences between mean shifts were 0.32 V off, where 0.25 was allowed and predicting no change gives 0.44. That supports a large change's direction, and not its size. The other quantities are unchecked. No measured shift was compared for Ba. No measured shift was compared for Bi.", "limits": "There is no silicon channel, gate metal or fixed charge, and the layer was put at the interface by hand. The potentials have no explicit long-range electrostatics. PET-MAD's energies favour large dipoles more than r²SCAN's do, so it probably exaggerates differences between layers. The slab's free faces can set its gap. The melt's height is fixed by an assumed volume for each oxide, which the added thickness mostly repeats.", "note": "This is one small glass. Its step scatters from glass to glass by 0.6 to 1.2 V, depending on the layer, so only the mean of many is a prediction. A state's shares are as the DFT code divides it among the atoms, and another division would give other shares.", "zero_of_the_shifts": "The blank only adds HfO₂ to HfO₂, which should shift nothing, yet its vacuum step lies 0.26 ± 0.05 V from that of the stack with no layer, for an unknown cause. So the zero of these shifts is unsure by about that much, and those from the blank were mostly more negative than the measured ones.", "threshold_shift_of_all_cells_V": {"mean": -1.156, "standard_error": 0.077, "cells": 127, "mean_from_the_stack_with_no_layer": -0.893}, "r2SCAN": {"vacuum_step_hafnia_less_silica_eV": -1.298, "slab_gap_eV": 3.679, "highest_filled_state_shares": {"O": 0.93, "Si": 0.04, "Hf": 0.0, "Ba": 0.03, "Bi": 0.0}, "lowest_empty_state_shares": {"O": 0.42, "Si": 0.02, "Hf": 0.02, "Ba": 0.01, "Bi": 0.52}, "threshold_shift_V": -0.202, "largest_force_left_eV_per_angstrom": 0.749, "dopants": {"Ba": {"effective_coordination_number": 6.6, "oxygen_bond_angstrom": 2.796, "share_of_its_oxygens_on_Si": 0.25, "share_of_its_oxygens_on_Hf": 0.79}, "Bi": {"effective_coordination_number": 3.42, "oxygen_bond_angstrom": 2.17, "share_of_its_oxygens_on_Si": 0.57, "share_of_its_oxygens_on_Hf": 0.5}}, "Si_O_Si_bridges": 43, "oxygens_on_one_Si": 11, "O_O_bonds": 0}, "structure_from_the_learned_potentials": {"cell_angstrom": [10.5, 10.5, 30.0], "elements": "O Si O O O O Si O O O Si O O O Si O O Si O Si O Si O O O Si O Si Si O Si Si O O O O Si O O O O O Si O O O O O Si Si Si Si O O O O O O O O Si O O Si Si Si O O Si O Si O O Hf O Hf Hf Hf Hf O Hf O Hf Hf O O Hf O Hf O Hf O Hf O O Hf O O O Hf O Hf O O O O O O O O O O Hf O O O O O O O O O O O Hf Hf Hf O Hf O O Hf O O O O Hf O Hf O Hf O O O O O Ba O Ba Bi O Ba O Ba O O Bi O Bi Bi O O", "tags": "010100001001101001000101011101000010001111011110110101011011111010010011112211221221121212112222111112212221122121222111122212211112121112222121111111111111111111", "positions_angstrom": [[2.121, 7.28, 5.359], [6.295, 8.383, 10.072], [10.264, 1.556, 8.094], [6.005, 1.591, 14.237], [2.691, 8.242, 7.848], [8.355, 8.876, 6.914], [4.831, 10.38, 6.243], [0.05, 10.174, 6.133], [9.746, 9.976, 10.906], [6.27, 8.581, 8.481], [0.687, 0.964, 6.87], [9.716, 5.474, 13.193], [1.397, 2.403, 10.014], [10.127, 7.461, 5.73], [9.583, 3.904, 12.977], [0.096, 8.623, 8.146], [5.405, 4.219, 6.509], [6.101, 5.31, 10.107], [1.073, 3.748, 7.699], [0.381, 2.865, 8.853], [3.674, 9.359, 5.664], [8.378, 3.217, 10.39], [3.021, 3.514, 5.836], [6.679, 6.82, 10.457], [0.8, 4.905, 5.375], [3.714, 5.048, 12.07], [0.866, 7.608, 12.436], [5.98, 0.4, 13.146], [0.868, 6.426, 5.943], [5.141, 4.892, 11.335], [1.425, 3.586, 6.123], [3.498, 0.993, 8.465], [4.831, 1.484, 5.768], [4.603, 10.494, 7.835], [8.737, 0.347, 12.933], [6.742, 6.724, 6.752], [9.913, 8.779, 6.684], [4.023, 2.496, 8.067], [3.595, 0.669, 10.058], [1.48, 7.276, 10.004], [7.513, 9.203, 10.771], [7.144, 4.116, 9.811], [6.857, 8.356, 6.995], [3.283, 6.643, 11.941], [8.344, 3.641, 11.957], [9.677, 3.725, 9.546], [1.694, 5.617, 14.76], [1.055, 6.288, 7.561], [2.117, 7.662, 11.451], [2.995, 4.688, 15.031], [1.317, 7.613, 8.451], [8.347, 9.65, 13.965], [0.813, 2.128, 5.72], [9.175, 3.182, 14.392], [2.126, 0.716, 7.613], [4.464, 10.426, 12.718], [2.608, 4.113, 11.43], [6.137, 9.443, 5.999], [8.43, 1.605, 10.304], [2.57, 9.198, 11.515], [3.903, 10.071, 11.215], [2.363, 1.561, 12.441], [3.913, 4.737, 13.652], [5.452, 5.758, 7.122], [8.265, 0.284, 11.292], [3.242, 7.932, 6.331], [4.287, 6.706, 6.515], [4.897, 8.9, 10.643], [4.372, 2.923, 6.524], [5.309, 5.519, 8.729], [1.736, 2.718, 11.593], [9.796, 6.654, 16.052], [2.418, 9.489, 18.947], [4.003, 6.149, 18.064], [2.555, 3.429, 22.62], [4.305, 4.843, 23.106], [2.546, 3.606, 20.469], [9.903, 5.831, 20.027], [4.305, 10.09, 23.119], [6.059, 5.955, 22.826], [5.85, 0.626, 20.339], [9.554, 3.425, 22.624], [0.805, 4.841, 23.106], [2.354, 8.366, 20.614], [5.63, 0.005, 18.509], [2.555, 0.703, 22.823], [9.541, 9.109, 20.399], [4.304, 8.716, 24.591], [9.351, 2.53, 20.563], [7.801, 3.468, 24.579], [0.609, 7.726, 17.19], [0.32, 6.074, 18.341], [9.556, 2.174, 24.208], [2.554, 8.677, 22.636], [4.302, 3.471, 24.577], [0.806, 10.089, 23.119], [7.802, 2.388, 16.669], [0.598, 7.463, 20.645], [9.505, 3.887, 19.238], [0.095, 6.929, 14.294], [4.276, 4.658, 21.072], [7.807, 4.841, 23.109], [0.805, 6.275, 24.637], [7.645, 9.894, 20.953], [4.306, 1.032, 24.636], [6.052, 3.431, 22.622], [6.053, 8.678, 22.636], [9.529, 0.745, 19.675], [10.332, 9.188, 18.406], [0.806, 1.031, 24.638], [0.808, 3.47, 24.577], [8.966, 9.993, 15.395], [2.555, 7.422, 24.215], [4.667, 2.298, 20.051], [7.811, 6.275, 24.639], [9.555, 0.698, 22.828], [6.057, 0.703, 22.825], [0.958, 4.748, 20.998], [7.784, 4.873, 21.004], [7.33, 2.196, 20.371], [0.876, 9.98, 20.976], [9.556, 5.953, 22.821], [9.553, 8.674, 22.634], [4.305, 6.276, 24.635], [6.05, 3.89, 20.366], [7.804, 10.088, 23.121], [6.056, 2.179, 24.206], [3.576, 7.026, 19.864], [1.043, 0.564, 18.914], [2.714, 1.258, 17.922], [8.651, 7.403, 19.856], [2.556, 2.18, 24.205], [4.385, 9.902, 21.011], [2.554, 5.955, 22.821], [1.136, 2.176, 20.188], [2.888, 4.198, 18.532], [4.058, 9.488, 17.733], [7.806, 1.03, 24.641], [9.557, 7.421, 24.215], [0.805, 8.716, 24.591], [6.057, 7.424, 24.217], [5.639, 5.009, 18.777], [7.8, 8.715, 24.593], [6.658, 0.762, 11.734], [0.064, 1.213, 17.204], [1.096, 8.431, 15.262], [10.438, 3.964, 16.81], [4.019, 5.322, 16.131], [3.838, 7.85, 14.737], [3.976, 2.737, 17.362], [3.744, 9.978, 15.925], [6.2, 7.471, 20.358], [5.122, 7.78, 17.618], [1.539, 0.627, 14.641], [2.592, 3.212, 15.617], [6.69, 9.574, 13.875], [7.106, 3.22, 14.941], [0.374, 3.188, 12.37], [9.421, 7.986, 11.219], [8.568, 0.469, 17.266], [2.578, 7.428, 17.262], [8.992, 8.232, 13.403]]}, "structure_after_r2SCAN": {"cell_angstrom": [10.5, 10.5, 30.0], "elements": "O Si O O O O Si O O O Si O O O Si O O Si O Si O Si O O O Si O Si Si O Si Si O O O O Si O O O O O Si O O O O O Si Si Si Si O O O O O O O O Si O O Si Si Si O O Si O Si O O Hf O Hf Hf Hf Hf O Hf O Hf Hf O O Hf O Hf O Hf O Hf O O Hf O O O Hf O Hf O O O O O O O O O O Hf O O O O O O O O O O O Hf Hf Hf O Hf O O Hf O O O O Hf O Hf O Hf O O O O O Ba O Ba Bi O Ba O Ba O O Bi O Bi Bi O O", "tags": "010100001001101001000101011101000010001111011110110101011011111010010011112211221221121212112222111112212221122121222111122212211112121112222121111111111111111111", "positions_angstrom": [[2.121, 7.28, 5.359], [6.274, 8.471, 10.072], [10.264, 1.556, 8.094], [5.952, 1.882, 14.068], [2.691, 8.242, 7.848], [8.355, 8.876, 6.914], [4.831, 10.38, 6.243], [0.05, 10.174, 6.133], [9.677, 10.167, 10.819], [6.27, 8.581, 8.481], [0.687, 0.964, 6.87], [9.471, 5.75, 13.146], [1.334, 2.459, 10.065], [10.127, 7.461, 5.73], [9.621, 4.175, 12.93], [0.096, 8.623, 8.146], [5.405, 4.219, 6.509], [6.093, 5.418, 10.133], [1.073, 3.748, 7.699], [0.381, 2.865, 8.853], [3.674, 9.359, 5.664], [8.389, 3.322, 10.335], [3.021, 3.514, 5.836], [6.685, 6.924, 10.446], [0.8, 4.905, 5.375], [3.729, 5.125, 12.108], [0.781, 7.77, 12.408], [5.899, 0.633, 13.049], [0.868, 6.426, 5.943], [5.214, 5.088, 11.455], [1.425, 3.586, 6.123], [3.498, 0.993, 8.465], [4.831, 1.484, 5.768], [4.603, 10.494, 7.835], [8.673, 0.577, 12.847], [6.742, 6.724, 6.752], [9.913, 8.779, 6.684], [4.023, 2.496, 8.067], [3.549, 0.721, 10.056], [1.441, 7.302, 10.008], [7.461, 9.339, 10.747], [7.159, 4.256, 9.844], [6.857, 8.356, 6.995], [3.179, 6.672, 11.932], [8.457, 3.674, 11.915], [9.67, 3.787, 9.458], [1.526, 5.96, 14.618], [1.055, 6.288, 7.561], [2.054, 7.72, 11.453], [2.772, 5.01, 15.034], [1.317, 7.613, 8.451], [8.254, 9.919, 13.912], [0.813, 2.128, 5.72], [9.263, 3.4, 14.335], [2.126, 0.716, 7.613], [4.394, 10.606, 12.665], [2.883, 4.023, 11.33], [6.137, 9.443, 5.999], [8.334, 1.725, 10.174], [2.557, 9.236, 11.495], [3.868, 10.129, 11.202], [2.082, 1.665, 12.533], [3.767, 4.87, 13.715], [5.452, 5.758, 7.122], [8.188, 0.451, 11.211], [3.242, 7.932, 6.331], [4.287, 6.706, 6.515], [4.871, 8.971, 10.633], [4.372, 2.923, 6.524], [5.309, 5.519, 8.729], [1.729, 2.874, 11.606], [9.443, 6.924, 15.916], [1.849, 9.792, 18.853], [3.411, 6.599, 18.098], [1.993, 3.985, 22.609], [3.743, 5.4, 23.095], [1.927, 4.189, 20.486], [9.171, 6.322, 20.094], [3.742, 10.647, 23.108], [5.497, 6.512, 22.814], [5.413, 1.154, 20.349], [8.992, 3.982, 22.613], [0.242, 5.397, 23.095], [1.726, 8.787, 20.608], [5.293, 0.538, 18.508], [1.992, 1.26, 22.812], [8.972, 9.614, 20.362], [3.742, 9.273, 24.58], [8.87, 2.962, 20.585], [7.239, 4.024, 24.567], [0.011, 8.112, 17.141], [-0.558, 6.6, 18.379], [8.994, 2.731, 24.197], [1.992, 9.234, 22.625], [3.739, 4.028, 24.566], [0.244, 10.645, 23.108], [7.552, 2.855, 16.508], [-0.044, 7.958, 20.674], [8.924, 4.333, 19.299], [-0.1, 7.197, 14.239], [3.716, 5.131, 21.07], [7.245, 5.397, 23.098], [0.242, 6.832, 24.626], [7.119, 10.457, 20.965], [3.743, 1.588, 24.625], [5.49, 3.987, 22.611], [5.49, 9.235, 22.625], [9.007, 1.23, 19.595], [9.768, 9.651, 18.38], [0.243, 1.587, 24.626], [0.246, 4.026, 24.565], [8.792, 10.303, 15.375], [1.993, 7.978, 24.204], [4.264, 2.823, 19.936], [7.248, 6.831, 24.628], [8.992, 1.254, 22.817], [5.495, 1.26, 22.814], [0.359, 5.289, 20.983], [7.207, 5.516, 20.994], [6.848, 2.74, 20.515], [0.347, 10.492, 20.937], [8.994, 6.51, 22.81], [8.991, 9.231, 22.623], [3.743, 6.833, 24.624], [5.521, 4.417, 20.389], [7.241, 10.645, 23.11], [5.493, 2.735, 24.195], [2.948, 7.43, 19.93], [0.588, 0.995, 18.927], [2.395, 1.638, 18.073], [8.001, 7.969, 19.868], [1.994, 2.736, 24.194], [3.871, 10.496, 20.961], [1.992, 6.512, 22.81], [0.641, 2.667, 20.16], [2.342, 4.646, 18.534], [3.572, 10.201, 17.813], [7.243, 1.586, 24.63], [8.994, 7.978, 24.204], [0.243, 9.273, 24.58], [5.495, 7.98, 24.206], [5.095, 5.512, 18.802], [7.238, 9.272, 24.581], [6.576, 0.916, 11.622], [-0.297, 1.642, 17.202], [0.765, 8.748, 15.263], [10.156, 4.437, 16.916], [3.71, 5.733, 16.162], [3.456, 8.258, 14.888], [3.606, 3.241, 17.498], [3.313, 10.462, 15.977], [5.582, 8.025, 20.334], [4.342, 8.346, 17.686], [1.077, 1.02, 14.705], [2.283, 3.593, 15.684], [6.608, 9.844, 13.824], [7.094, 3.54, 14.641], [0.537, 3.77, 12.31], [9.373, 8.18, 11.161], [8.2, 0.91, 17.178], [1.793, 7.354, 17.279], [8.89, 8.502, 13.346]]}, "run_times": ["melt and quench of 2 cells with the learned potential PET-MAD, 64 runs (162 atoms): 2,281 to 5,493 s each on 4 vCPUs (AMD EPYC, Intel Xeon).", "r²SCAN relaxation, 128 runs (162 atoms): 98 to 1,058 s each on 16 vCPUs (AMD EPYC, Intel Xeon).", "HSE06 single point, 4 runs (162 atoms): 398 to 1,083 s each on 16 vCPUs (AMD EPYC, Intel Xeon)."]}